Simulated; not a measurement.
{"formula": "Au6Zn", "space_group": "P4/mmm", "property": "orbital make-up of the electronic states", "method": {"name": "r²SCAN, with Löwdin's projections of the states", "program": "our DFT code", "known_error": "In our tests on 61 crystals, our DFT code and VASP agreed within 0.05 eV on a centre and 1 point on a share nine times in ten, but another choice of orbitals often changes a share by 10 to 60% of itself, and typically moves a centre by 0.1 eV, or by 0.3 for an early metal's d and 0.7 for a metal's p."}, "notes": ["Our DFT code projects the states on free atoms' orbitals, made orthogonal by Löwdin's method, and our own script averages over energy, so counts and shares are approximate.", "A shell's centre is the mean energy of the middle 80% of its filled states, over all its element's atoms, and its marks are the means around their 10% and 90% points. Its count includes its share of the bonds, so a formally empty shell has one too.", "In our tests against measurement (in arXiv:1505.05245 and arXiv:2007.11150), r²SCAN put the d states of Zn and Cd 1.6 to 3.2 eV too high.", "Energies are from the Fermi level, and states are counted down to −12 eV, or −17 for Zn 3d. A shell may have gaps between its marks, so its centre is a mean and needn't be a level. Weight in a distant band can pull a mark far out, and the centre too.", "Densities of states are of both spins, and are converged to about 5%, except beside narrow peaks and in dips. Those at the Fermi level are averaged over about 0.1 eV, so beside a steep edge they take in its tail.", "These states are calculated without spin–orbit coupling, which would split Au 5d."], "caution": "Some of these results are doubtful; see the notes after them.", "values": {"filled_shells": {"Au 5d": {"electrons_per_atom": 9.8, "centre_eV": -4.33, "lower_mark_eV": -6.3, "upper_mark_eV": -2.3}, "Zn 3d": {"electrons_per_atom": 10.0, "centre_eV": -7.82, "lower_mark_eV": -8.0, "upper_mark_eV": -6.8}}, "states_at_the_fermi_level_per_eV_per_atom": 0.25, "mean_states_per_eV_per_atom_in_ranges_from_the_fermi_level": {"−1.5 to 0 eV": 0.27, "−0.3 to 0 eV": 0.27, "0 to 0.3 eV": 0.26, "0 to 1.5 eV": 0.28}, "shares_at_the_fermi_level_percent": {"Au 5d": 24, "the rest": 76}, "states_at_the_fermi_level_per_eV_per_atom_of_its_element": {"Au 5d": 0.07, "Zn 3d": 0.005}}, "structure": {"cell": {"a": 3.992, "c": 8.071}, "sites": [["Au", "1a", 0, 0, 0], ["Au", "1d", 0.5, 0.5, 0.5], ["Au", "4i", 0, 0.5, 0.2454], ["Zn", "1b", 0, 0, 0.5]], "relaxed_in": "r²SCAN", "starting_structure": "a calculated one from the Alexandria database"}, "ground_state": {"method": "r²SCAN", "program": "our DFT code", "energy_above_hull_meV_per_atom": 70, "magnetic_order": "none"}, "notes_on_the_results": {"notes": ["Within 1.5 eV of the Fermi level the density of states, per eV and atom and averaged over about 0.1 eV, is highest (0.40) at the lower end of that range. Within 1.5 eV of the Fermi level it is lowest (0.23) at −1.00 eV.", "The rest of the states lies in shells that aren't named, such as most elements' outer s, or in no orbital, as between the atoms. At the Fermi level it is so large that the named shells are a poor description. Most metals' empty p shells aren't projected on, so their neighbours' counts and shares take in part of that weight.", "The remaining notes are on the crystal's structure and ground state.", "Another structure of this formula, one from Alexandria in space group R-3m, lies 26 meV per atom below the crystal."]}, "run_times": {"this_property": ["Our DFT code, r²SCAN single point with density of states (7 atoms, 405 k-points, 2,312-point k-mesh for the density of states): 72 s on 4 vCPUs (Intel Xeon)."]}}